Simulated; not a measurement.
{"formula": "TiRh4Zn2Si", "space_group": "P4/mmm", "property": "orbital make-up of the electronic states", "method": {"name": "r²SCAN, with Löwdin's projections of the states", "program": "our DFT code", "known_error": "In our tests on 61 crystals, our DFT code and VASP agreed within 0.05 eV on a centre and 1 point on a share nine times in ten, but another choice of orbitals often changes a share by 10 to 60% of itself, and typically moves a centre by 0.1 eV, or by 0.3 for an early metal's d and 0.7 for a metal's p."}, "notes": ["Our DFT code projects the states on free atoms' orbitals, made orthogonal by Löwdin's method, and our own script averages over energy, so counts and shares are approximate.", "A shell's centre is the mean energy of the middle 80% of its filled states, over all its element's atoms, and its marks are the means around their 10% and 90% points. Its count includes its share of the bonds, so a formally empty shell has one too.", "In our tests against measurement (in arXiv:1505.05245 and arXiv:2007.11150), r²SCAN put the d states of Zn and Cd 1.6 to 3.2 eV too high.", "Energies are from the Fermi level, and states are counted down to −12 eV, or −17 for Ti 3d, Zn 3d and Si 3p. A shell may have gaps between its marks, so its centre is a mean and needn't be a level. Weight in a distant band can pull a mark far out, and the centre too.", "Densities of states are of both spins, and are converged to about 5%, except beside narrow peaks and in dips. Those at the Fermi level are averaged over about 0.1 eV, so beside a steep edge they take in its tail.", "The rest of the states lies in shells that aren't named, such as most elements' outer s, or in no orbital, as between the atoms. Most metals' empty p shells aren't projected on, so their neighbours' counts and shares take in part of that weight."], "values": {"filled_shells": {"Ti 3d": {"electrons_per_atom": 2.8, "centre_eV": -3.09, "lower_mark_eV": -5.6, "upper_mark_eV": -0.9}, "Rh 4d": {"electrons_per_atom": 8.5, "centre_eV": -3.33, "lower_mark_eV": -5.9, "upper_mark_eV": -1.6}, "Zn 3d": {"electrons_per_atom": 10.0, "centre_eV": -7.72, "lower_mark_eV": -8.0, "upper_mark_eV": -6.6}, "Si 3p": {"electrons_per_atom": 2.9, "centre_eV": -5.07, "lower_mark_eV": -7.9, "upper_mark_eV": -1.8}}, "states_at_the_fermi_level_per_eV_per_atom": 0.23, "mean_states_per_eV_per_atom_in_ranges_from_the_fermi_level": {"−1.5 to 0 eV": 0.29, "−0.3 to 0 eV": 0.2, "0 to 0.3 eV": 0.31, "0 to 1.5 eV": 0.74}, "shares_at_the_fermi_level_percent": {"Rh 4d": 52, "Ti 3d": 22, "Si 3p": 8, "Zn 3d": 1, "the rest": 18}, "states_at_the_fermi_level_per_eV_per_atom_of_its_element": {"Ti 3d": 0.41, "Rh 4d": 0.24, "Zn 3d": 0.005, "Si 3p": 0.15}}, "structure": {"cell": {"a": 4.176, "c": 6.096}, "sites": [["Ti", "1a", 0, 0, 0], ["Rh", "4i", 0, 0.5, 0.2621], ["Zn", "1b", 0, 0, 0.5], ["Zn", "1c", 0.5, 0.5, 0], ["Si", "1d", 0.5, 0.5, 0.5]], "relaxed_in": "r²SCAN", "starting_structure": "a calculated one from the Open Quantum Materials Database"}, "ground_state": {"method": "r²SCAN", "program": "our DFT code", "energy_above_hull_meV_per_atom": 0, "magnetic_order": "none"}, "notes_on_the_results": {"notes": ["Within 1.5 eV of the Fermi level the density of states, per eV and atom and averaged over about 0.1 eV, is highest (1.10) at +0.85 eV. Within 1.5 eV of the Fermi level it is lowest (0.18) at −0.30 eV."]}, "run_times": {"this_property": ["Our DFT code, r²SCAN single point with density of states (8 atoms, 486 k-points, 2,816-point k-mesh for the density of states): 10 s on 16 vCPUs (AMD EPYC)."]}}